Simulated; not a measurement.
{"formula": "MgTiNi2Sb2", "space_group": "I-42d", "property": "Seebeck coefficient against doping and temperature", "of": {"carriers": "holes"}, "method": {"name": "Boltzmann equation at a constant relaxation time, on r²SCAN's bands with spin–orbit coupling", "program": "The DFT code and BoltzTraP2 26.3.1", "known_error": "In our tests on 18 doped crystals with gaps under 1 eV in r²SCAN, it missed 76 measured coefficients by 24 μV/K in the median, and nine in ten by under 100."}, "notes": ["BoltzTraP2 interpolated the bands from 173 k-points that symmetry leaves distinct, and misses further points near the edges by about 2 meV.", "In an intermetallic compound of a transition metal, HSE06 can make the gap far too wide.", "The undoped values hang on the gap, and the coefficient above all on the assumption that electrons and holes have the same relaxation time. At 300 K they hold only for a perfect crystal, since a real one's defects can outnumber so few carriers.", "Each mass is that of one parabolic band with as many holes and the same conductivity or Seebeck coefficient. Those are of the holes alone, and count the undoped crystal's own among them.", "The values without an axis are for grains of all orientations side by side.", "While one sign of carrier conducts, the coefficient depends on how the relaxation time changes with energy, and not on its length. The second set of values has scattering in proportion to the density of states, which in doped crystals missed measurements by more, nearly always falling short, and sometimes had the wrong sign.", "Doping only moves the Fermi level in the static crystal's bands, which is crude at 10²¹ per cm³. Phonon drag and polarons are left out, and whether the crystal can be so doped or so heated isn't calculated."], "caution": "Some of these results are doubtful; see the notes after them.", "structure": {"cell": {"a": 5.952, "c": 11.931}, "sites": [["Mg", "4a", 0, 0, 0], ["Ti", "4b", 0, 0, 0.5], ["Ni", "8d", 0.2689, 0.25, 0.125], ["Sb", "8c", 0, 0, 0.2468]], "relaxed_in": "r²SCAN", "starting_structure": "a calculated one from the Open Quantum Materials Database"}, "values": {"net_doping_per_cm3": [1e+18, 1e+19, 1e+20, 1e+21], "seebeck_coefficient_microvolt_per_K": {"300 K": [512, 320, 165, 69], "600 K": [175, 418, 274, 126], "900 K": [92, 170, 315, 167]}, "seebeck_coefficient_with_scattering_by_density_of_states_microvolt_per_K": {"300 K": [407, 218, 81, 37], "600 K": [265, 325, 170, 64], "900 K": [146, 189, 222, 94]}, "seebeck_coefficient_by_axis_microvolt_per_K": {"a": {"300 K": [510, 319, 161, 71], "600 K": [87, 403, 274, 129], "900 K": [32, 115, 310, 170]}, "c": {"300 K": [514, 324, 172, 66], "600 K": [413, 447, 275, 120], "900 K": [252, 300, 324, 162]}}, "conductivity_over_relaxation_time_1e18_per_ohm_m_s": {"300 K": [0.031, 0.31, 3.0, 29], "600 K": [0.12, 0.32, 2.9, 29], "900 K": [0.96, 1.0, 3.0, 27]}, "conductivity_over_relaxation_time_by_axis_1e18_per_ohm_m_s": {"a": {"300 K": [0.031, 0.31, 2.9, 28], "600 K": [0.13, 0.31, 2.8, 28], "900 K": [1.1, 1.1, 2.9, 27]}, "c": {"300 K": [0.032, 0.32, 3.1, 32], "600 K": [0.098, 0.33, 3.1, 31], "900 K": [0.78, 0.9, 3.1, 29]}}, "undoped_seebeck_coefficient_microvolt_per_K": {"300 K": 60, "600 K": 67, "900 K": 83}, "undoped_seebeck_coefficient_with_scattering_by_density_of_states_microvolt_per_K": {"300 K": 461, "600 K": 204, "900 K": 140}, "undoped_seebeck_coefficient_by_axis_microvolt_per_K": {"a": {"300 K": -115, "600 K": -28, "900 K": 22}, "c": {"300 K": 717, "600 K": 357, "900 K": 246}}, "undoped_conductivity_over_relaxation_time_1e18_per_ohm_m_s": {"300 K": 0.0005, "600 K": 0.11, "900 K": 0.96}, "undoped_conductivity_over_relaxation_time_by_axis_1e18_per_ohm_m_s": {"a": {"300 K": 0.00059, "600 K": 0.13, "900 K": 1.0}, "c": {"300 K": 0.00032, "600 K": 0.084, "900 K": 0.77}}, "undoped_carriers_of_each_sign_per_cm3": {"300 K": 8700000000000000.0, "600 K": 2.2e+18, "900 K": 2e+19}, "fermi_level_below_the_valence_band_top_eV": {"300 K": [-0.08, -0.02, 0.06, 0.22], "600 K": [-0.18, -0.11, 0.02, 0.21], "900 K": [-0.18, -0.17, -0.05, 0.17]}, "conductivity_mass_in_electron_masses": {"300 K": [0.9, 0.91, 0.95, 0.96], "600 K": [0.96, 0.96, 0.97, 0.99], "900 K": [0.99, 0.99, 1.0, 1.0]}, "seebeck_mass_in_electron_masses": {"300 K": [1.2, 1.2, 1.5, 2.4], "600 K": [1.8, 1.8, 1.9, 2.4], "900 K": [2.1, 2.1, 2.2, 2.4]}, "highest_power_factor_over_relaxation_time_1e10_W_per_m_K2_s": {"300 K": 14, "600 K": 45, "900 K": 76}, "doping_at_that_power_factor_per_cm3": {"300 K": 9e+20, "600 K": 1e+21, "900 K": 1e+21}, "seebeck_coefficient_at_that_power_factor_microvolt_per_K": {"300 K": 75, "600 K": 126, "900 K": 167}, "with_a_coefficient_of_at_least_100_microvolt_per_K": {"highest_power_factor_over_relaxation_time_1e10_W_per_m_K2_s": {"300 K": 13}, "doping_at_that_power_factor_per_cm3": {"300 K": 4e+20}, "seebeck_coefficient_at_that_power_factor_microvolt_per_K": {"300 K": 101}}, "gap_of_these_bands_eV": 0.44}, "ground_state": {"method": "r²SCAN", "program": "dft", "energy_above_hull_meV_per_atom": 0, "magnetic_order": "none"}, "notes_on_the_results": {"notes": ["The undoped crystal's own electrons and holes change the coefficient by 10 μV/K or more up to 10¹⁹ per cm³ at 600 K and up to 10²⁰ at 900 K, and the second set's often at heavier doping and lower temperature too. Those values hang on the gap, and on giving electrons and holes the same relaxation time. HSE06 gives these bands a gap of 0.54 eV.", "The bands have a gap of 0.44 eV, against a gap of 0.44 eV without spin–orbit coupling.", "Within 0.3 eV of their top, the valence bands have maxima at Γ (one valley), at Γ (one valley, 0.12 eV lower) and at Γ (one valley, 0.17 eV lower).", "The highest power factor is sought among the dopings of 10¹⁷ to 10²¹ per cm³ that give the coefficient the carriers' own sign, and leave the Fermi level within 0.5 eV of the gap. At 600 and 900 K it is still rising at one of those limits. At 300 K its coefficient is under 100 μV/K in size, so the carriers' own conduction of heat would leave a poor thermoelectric.", "The remaining notes are on the crystal's structure and ground state.", "Without spin–orbit coupling, a narrow gap in r²SCAN of a compound of Sb, Te, Hg or Tl can be too wide as well as too narrow."]}, "run_times": {"this_property": ["r²SCAN+SOC single point with band energies, 3 runs (12 atoms, 5×5×5 k-mesh): from 29 s (bands at 27 k-points) to 69 s (bands at 106 k-points) on 16 vCPUs, summing to 2.3 min.", "BoltzTraP2, band interpolation and Boltzmann transport (12 atoms, 28 bands, 173 irreducible k-points): 8 s on 4 vCPUs (Intel Xeon).", "BoltzTraP2, band interpolation and search for valleys (12 atoms, 28 bands, 173 irreducible k-points): 3 s on 4 vCPUs (Intel Xeon).", "Together these used 38 vCPU-minutes."]}}